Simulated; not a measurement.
{"formula": "CuCr2O4H", "space_group": "P-6m2", "property": "magnetic ground state among collinear orders", "method": {"name": "r²SCAN+U (U = 1 eV on Cr)", "program": "dft", "known_error": "On oxides and halides with a U in our tests, it told rightly whether a magnet has a net moment or is an antiferromagnet in 158 of 184, missed measured ordered moments by 0.3 μB on average, and gave an order to 10 of 11 that really have none. Its competing phases and elements may have used any of our builds. Put on one zero, their energies agreed within 0.13 meV per atom in nine of ten, but about one magnetic run in fifty ended in another state."}, "notes": ["The moments are spins alone, and a site's is that within a sphere whose radius is about 0.4 of its atom's shortest bond.", "r²SCAN binds monovalent Cu in oxides too weakly against divalent Cu and the metal, by about 0.1 eV for each Cu atom in our test against measurement. So it makes Cu₂O unstable against CuO and Cu, though the real one is stable.", "In our tests on oxides, the gap in r²SCAN with a U missed measured ones by 0.5 eV on average, and was about as often too wide as too narrow.", "The nearest spins form triangles, whose three spins can't all be opposed. So a non-collinear order, which this search leaves out, may be lower."], "caution": "Some of these results are doubtful; see the notes after them.", "values": {"magnetic_order": "antiferromagnetic", "kind_of_order_is_decided_in_this_method": true, "net_moment_μB_per_formula_unit": 0.0, "site_moments_μB": {"Cr": [2.44, -2.44]}, "list_of_orders": [{"order": "spins opposed in 1/3 of the Cr–Cr pairs at 3.00 Å, all at 4.39 Å, 2/3 at 5.19 Å and all at 5.66 Å", "energy_meV_per_magnetic_atom": -4.6}, {"order": "spins opposed in 2/3 of the Cr–Cr pairs at 3.00 Å, all at 4.39 Å, 1/3 at 5.19 Å and all at 5.66 Å", "energy_meV_per_magnetic_atom": -4.5}, {"order": "spins opposed in 1/3 of the Cr–Cr pairs at 3.00 Å, all at 4.39 Å, 2/3 at 5.19 Å and none at 5.66 Å", "energy_meV_per_magnetic_atom": -4.3}, {"order": "spins opposed in none of the Cr–Cr pairs at 3.00 Å, all at 4.39 Å, none at 5.19 Å and none at 5.66 Å", "energy_meV_per_magnetic_atom": -4.0}, {"order": "the ground state's order (spins opposed in 2/3 of the Cr–Cr pairs at 3.00 Å, all at 4.39 Å, 2/3 at 5.19 Å and all at 5.66 Å)", "energy_meV_per_magnetic_atom": -3.2}, {"order": "parallel spins", "energy_meV_per_magnetic_atom": 0}]}, "structure": {"cell": {"a": 2.979, "c": 10.104}, "sites": [["Cu", "1a", 0, 0, 0], ["Cr", "2h", "1/3", "2/3", 0.2817], ["O", "2g", 0, 0, 0.1817], ["O", "2i", "2/3", "1/3", 0.3812], ["H", "1f", "2/3", "1/3", 0.5]], "relaxed_in": "r²SCAN+U (U = 1 eV on Cr)", "starting_structure": "a calculated one from the Open Quantum Materials Database"}, "ground_state": {"method": "r²SCAN+U", "program": "dft", "energy_above_hull_meV_per_atom": 8}, "notes_on_the_results": {"notes": ["By their coarse meshes of k-points, the list's energies can be several meV off.", "Spins are opposed in 2/3 of the Cr–Cr pairs at 2.98 Å. The spins form alternating (102) layers, 2.3 Å apart.", "This is the lowest state found from 14 collinear starts. The list's distances and energies, per Cr, are from rougher runs with fewer k-points, on the structure relaxed from parallel spins. With the two compared states relaxed and with the full k-points, this state lies 7.4 meV per Cr below parallel spins. The order that is lowest in the list ends 0.8 meV per Cr above this one. The list leaves out further states, from −4.0 up.", "In its magnetic order, a distortion strains the crystal by up to 0.5% and shifts atoms by up to 0.01 Å, which is averaged out in the structure that is given."]}}